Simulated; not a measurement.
{"material": "amorphous In₅₄Sn₄₆ oxide", "family": "amorphous oxide semiconductors", "design": {"base": "Sn", "second": "In", "second_percent": 54, "third": null, "third_percent": 0, "fourth": null, "fourth_percent": 0}, "nominal_atomic_percent": {"In": 19.78, "O": 63.37, "Sn": 16.85}, "method": "One cell of this glass, which learned potentials quenched from the melt and DFT then relaxed. One cell's values scatter about the glass's. Springs kept the hot anions from pairing. So fast a quench leaves more disorder than a real glass has, and the composition may really crystallise or unmix. VASP then calculated the cells in r²SCAN+rVV10 at one k-point, without spin. A cell counts as relaxed if no force is over 0.15 eV/Å. A learned potential proposes how the ions follow a strain or a field, and directions in which it slides are pinned. That can leave one cell's modulus a fifth too high. The moduli are Voigt's averages, an upper bound. Neighbours are counted within 1.32 times the cation's usual distance to its three nearest anions, and their means are over the cations. The mean bond length averages each kind of bond's median. The formation energy is from the elements' crystals and molecules, whose runs had their own cutoff and k-meshes, with no correction. The electrons' responses are plain r²SCAN's. ε∞ is from our DFT code, by perturbation theory on a 3×3×3 mesh, with the cells as VASP had relaxed them. The ions' part of κ is VASP's, with Born charges from a finite field at one k-point. The spectrum is VASP's, of independent electrons on a 3×3×3 mesh, with the empty bands raised by HSE06's shift. Tauc's line is fitted where α is 30,000 to 200,000 per cm, and no gap is given where it ends well below the cells' lowest transitions. The index is at 633 nm, from our DFT code's ε∞, with that spectrum's dispersion.", "check_against_measurements": {"summary": "Against measurements on dense films and bulk glasses of oxides and oxynitrides, this method's mean error, and its root-mean-square error in a change, were: density 1% low and 5% (45 cases); Young's modulus 18% low and 21% (29 cases); index 1% high and 3% (34 cases); dielectric constant κ 3% low and 37% (76 cases); Tauc gap 13% low and 23% (31 cases, and 1 with no value). Over amorphous materials of all sorts, they were 1% high and 2% for 50 bond lengths, and 1% high and 13% for 53 coordination numbers. No formation energy or thermal conductivity was compared. Those cases had ε∞ from VASP's finite field at one k-point, so the index and κ with our DFT code's ε∞ haven't been compared with measurements.", "properties": {"density": {"bar": "met", "least_change_taken_as_resolved": "12%"}, "Young's modulus": {"bar": "missed, with an error in a change of 21% (23% among films), against a bar of 11% and 64% for predicting no change", "least_change_taken_as_resolved": "26%"}, "refractive index": {"bar": "missed, with an error in a change of 4.1% among films, against a bar of 3.5% and 19% for predicting no change", "least_change_taken_as_resolved": "7%"}, "dielectric constant κ": {"bar": "missed, with an error in a change of 37% (45% among films), against a bar of 15% and 90% for predicting no change", "least_change_taken_as_resolved": "57%"}, "mean bond length": {"bar": "missed, with an error in a change of 2.7% among films, against a bar of 2% and 22% for predicting no change", "least_change_taken_as_resolved": "4%"}, "mean coordination number": {"bar": "missed, with an error in a change of 13% (15% among films), against a bar of 10% and 69% for predicting no change", "least_change_taken_as_resolved": "17%"}}}, "atoms_in_the_cell": {"In": 20, "O": 64, "Sn": 17}, "density_g_per_cm3": 6.792, "youngs_modulus_gpa": 129.5, "mean_coordination": 5.838, "mean_bond_length_angstrom": 2.124, "formation_energy_ev_per_atom": -1.785, "static_dielectric_constant": 16.471, "refractive_index": 2.171, "bulk_modulus_gpa": 125.352, "shear_modulus_gpa": 48.764, "electronic_dielectric_constant": 4.427, "hse06_gap_between_levels_at_gamma_ev": 2.103, "failures": [], "structure_from_the_learned_potential": {"cubic_cell_side_angstrom": 10.943, "positions_angstrom": {"In": [[3.928, 3.459, 6.66], [1.942, 3.88, 3.652], [8.45, 8.427, 10.456], [10.896, 7.403, 1.956], [1.516, 7.196, 4.982], [9.081, 6.858, 7.561], [5.008, 9.136, 5.12], [6.737, 5.06, 6.469], [6.078, 5.886, 9.643], [0.019, 10.274, 10.556], [10.376, 2.527, 1.474], [2.923, 9.078, 2.649], [2.272, 10.206, 7.381], [1.326, 2.378, 9.324], [0.297, 10.603, 4.158], [7.844, 5.23, 1.826], [9.426, 2.676, 7.194], [4.583, 5.778, 3.82], [5.7, 0.465, 1.729], [3.277, 8.886, 10.582]], "O": [[4.824, 5.214, 7.724], [8.678, 1.226, 0.709], [5.061, 2.195, 7.894], [7.654, 5.373, 8.289], [0.568, 10.697, 6.139], [3.505, 4.658, 2.478], [9.134, 10.094, 9.416], [4.109, 1.821, 2.389], [9.269, 9.781, 3.899], [0.689, 1.257, 0.09], [5.492, 1.637, 5.165], [10.729, 3.659, 5.594], [2.169, 0.181, 3.222], [3.258, 2.434, 10.862], [0.781, 5.622, 3.572], [5.839, 2.01, 0.116], [3.904, 9.564, 8.716], [2.106, 3.432, 7.706], [6.282, 3.637, 2.415], [3.53, 10.535, 5.739], [1.407, 2.667, 2.133], [2.812, 2.608, 5.023], [9.772, 5.996, 0.969], [6.169, 0.093, 8.979], [7.454, 2.896, 6.191], [3.978, 7.096, 9.536], [6.255, 6.287, 2.807], [1.001, 8.559, 3.444], [6.351, 10.174, 6.475], [4.37, 8.233, 1.358], [4.151, 10.889, 0.317], [7.24, 1.093, 3.108], [5.26, 4.339, 5.136], [6.705, 8.697, 3.915], [9.376, 3.922, 2.681], [1.85, 9.928, 0.858], [7.816, 2.278, 8.595], [0.709, 9.681, 8.698], [2.258, 8.146, 6.655], [9.327, 6.933, 3.551], [9.832, 7.067, 9.455], [4.4, 4.944, 10.788], [1.837, 6.053, 8.472], [7.659, 6.901, 6.025], [2.671, 0.88, 8.744], [3.643, 7.623, 4.128], [9.822, 9.182, 1.089], [10.346, 0.833, 2.731], [7.24, 7.102, 0.596], [7.86, 4.665, 4.547], [10.703, 1.457, 8.278], [6.895, 7.916, 9.075], [7.077, 4.447, 10.933], [9.591, 3.417, 10.66], [8.69, 0.682, 6.622], [1.769, 7.227, 0.534], [7.09, 9.831, 1.308], [10.242, 4.526, 8.175], [1.121, 4.378, 10.481], [9.377, 8.767, 6.624], [2.586, 5.472, 5.856], [5.077, 7.819, 6.781], [4.645, 10.291, 3.283], [10.683, 6.29, 6.041]], "Sn": [[2.588, 5.754, 10.394], [3.488, 6.786, 7.49], [8.677, 10.807, 2.246], [6.236, 8.1, 2.016], [6.825, 2.86, 4.198], [0.912, 4.841, 6.997], [10.049, 10.481, 7.592], [4.465, 1.126, 9.569], [6.733, 1.174, 7.158], [2.381, 1.059, 1.272], [10.226, 5.213, 10.123], [8.443, 8.272, 4.855], [9.837, 5.06, 4.339], [5.788, 9.213, 8.137], [3.766, 0.981, 4.334], [4.65, 3.49, 1.2], [7.746, 2.583, 10.49]]}}, "structure_relaxed_by_dft": {"cubic_cell_side_angstrom": 10.929, "positions_angstrom": {"In": [[3.924, 3.449, 6.66], [1.931, 3.895, 3.67], [8.444, 8.418, 10.455], [10.885, 7.377, 1.962], [1.505, 7.204, 4.986], [9.011, 6.903, 7.575], [5.003, 9.12, 5.1], [6.722, 5.051, 6.47], [6.099, 5.885, 9.652], [0.008, 10.289, 10.552], [10.377, 2.529, 1.48], [2.907, 9.058, 2.636], [2.272, 10.194, 7.377], [1.328, 2.388, 9.315], [0.294, 10.581, 4.152], [7.829, 5.207, 1.833], [9.415, 2.679, 7.194], [4.582, 5.772, 3.822], [5.695, 0.459, 1.728], [3.254, 8.899, 10.548]], "O": [[4.821, 5.201, 7.727], [8.677, 1.198, 0.69], [5.052, 2.167, 7.873], [7.657, 5.351, 8.289], [0.577, 10.661, 6.133], [3.498, 4.655, 2.477], [9.121, 10.083, 9.402], [4.11, 1.821, 2.391], [9.248, 9.776, 3.896], [0.689, 1.276, 0.096], [5.495, 1.616, 5.147], [10.724, 3.665, 5.584], [2.166, 0.181, 3.222], [3.254, 2.437, 10.849], [0.774, 5.642, 3.556], [5.833, 1.998, 0.108], [3.92, 9.559, 8.688], [2.101, 3.427, 7.691], [6.268, 3.628, 2.416], [3.538, 10.52, 5.739], [1.416, 2.675, 2.15], [2.813, 2.604, 5.021], [9.717, 6.006, 0.966], [6.175, 0.078, 8.964], [7.442, 2.896, 6.184], [3.977, 7.105, 9.529], [6.246, 6.275, 2.786], [0.989, 8.554, 3.442], [6.369, 10.147, 6.448], [4.346, 8.215, 1.33], [4.148, 10.862, 0.313], [7.247, 1.101, 3.088], [5.249, 4.32, 5.128], [6.69, 8.682, 3.885], [9.378, 3.917, 2.686], [1.839, 9.923, 0.853], [7.798, 2.279, 8.581], [0.726, 9.656, 8.712], [2.262, 8.134, 6.661], [9.308, 6.935, 3.545], [9.827, 7.062, 9.448], [4.4, 4.942, 10.775], [1.845, 6.034, 8.471], [7.619, 6.895, 6.006], [2.67, 0.876, 8.744], [3.627, 7.612, 4.117], [9.807, 9.17, 1.098], [10.346, 0.827, 2.718], [7.167, 7.089, 0.53], [7.845, 4.667, 4.534], [10.695, 1.449, 8.273], [6.962, 7.899, 8.983], [7.067, 4.423, 10.927], [9.58, 3.406, 10.655], [8.687, 0.683, 6.611], [1.758, 7.22, 0.567], [7.083, 9.805, 1.292], [10.25, 4.482, 8.188], [1.116, 4.388, 10.497], [9.339, 8.778, 6.616], [2.577, 5.46, 5.838], [5.072, 7.798, 6.758], [4.637, 10.267, 3.268], [10.654, 6.296, 6.046]], "Sn": [[2.587, 5.761, 10.402], [3.492, 6.772, 7.486], [8.673, 10.783, 2.236], [6.205, 8.082, 1.987], [6.815, 2.856, 4.195], [0.902, 4.845, 6.994], [10.047, 10.469, 7.589], [4.47, 1.112, 9.556], [6.732, 1.163, 7.139], [2.374, 1.068, 1.282], [10.202, 5.206, 10.118], [8.417, 8.267, 4.843], [9.821, 5.067, 4.339], [5.801, 9.191, 8.109], [3.759, 0.978, 4.329], [4.641, 3.485, 1.198], [7.739, 2.564, 10.479]]}}, "run_times": ["melt and quench on the learned potential PET-MAD-S 1.6, 6 runs (101 atoms): 7,774 to 11,897 s each on 4 vCPUs (Intel Xeon).", "r²SCAN response to a field in our DFT code, 4 runs (101 atoms): 29 to 35 s each on one H100."]}